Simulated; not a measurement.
{"series": "Pt(PF3)* → Pt* + PF3*, on the clean faces of conductors", "what_changes": "the face", "about": "These values are gathered from the members' own records, and the series may have further members that aren't given here. A pair of members is compared in the methods that have both. The methods disagree on it if two put it in opposite orders, each by more than any stated margin, and it's otherwise too close to tell if one is within that margin. Signs are counted likewise. A percentage is null where the mean size is within the margin. Agreement between methods doesn't show that they're right.", "quantities": [{"quantity": "the reaction's energy, in eV", "methods_and_checks": ["Plane-wave PAW DFT. rev-vdW-DF2 made the structures and vibrations, from starts that learned potentials proposed, and r²SCAN+rVV10, optB88-vdW and RPBE are single points on those structures. optB88-vdW is close kin to rev-vdW-DF2, so their agreement shows little, and RPBE has no dispersion, so it binds large fragments too weakly. A star marks what is adsorbed. Each fragment is alone in its cell on a clean face, where a film that grows is crowded and rough. Energies are electronic, with no zero-point energy unless they say so. Against 9 binding energies of H, O and small molecules on Ru, Rh and Ir, derived from measurements, the mean absolute error was 0.33 eV (29% of the mean size) in rev-vdW-DF2, 0.49 (43%) in r²SCAN+rVV10, 0.33 (29%) in optB88-vdW and 0.29 (25%) in RPBE. In rev-vdW-DF2, all of them were too strong. RPBE's error is mostly that of NH₃ and two alkanes, which it binds too weakly or not at all. In rev-vdW-DF2, 7 differences between them of over 0.2 eV (0.61 on average) were 25% off, and 100% had the right sign. So rev-vdW-DF2 missed our pass mark (0.2 eV and 25%, with differences under 50% off and 85% right in sign). Trends between faces are barely tested. No measured case had a halogen, a precursor or a large ligand, or was on Mo or a compound. In all 26 whole reactions that were checked against tabulated enthalpies (of metal halides, carbonyls and RuO₄), all four methods put the way from the gaseous precursor to the film too far uphill, by a mean 1.6 to 1.9 eV a molecule (47% to 57% of the mean size). Their spread doesn't show this error, and how it's shared among the steps is unknown."], "members": [{"member": "Pt(111)", "rev-vdW-DF2": 0.24, "r²SCAN+rVV10": 0.07, "optB88-vdW": 0.28, "RPBE": 0.52}, {"member": "PtSi(011)", "rev-vdW-DF2": 1.43, "r²SCAN+rVV10": 1.61, "optB88-vdW": 1.4, "RPBE": 2.0}], "agreement": {"margin": 0.05, "all methods but RPBE": {"on_each_member's_sign": {"agree": 2, "disagree": 0}, "on_each_pair's_order": {"agree": 1, "disagree": 0}}, "all methods": {"on_each_member's_sign": {"agree": 2, "disagree": 0}, "on_each_pair's_order": {"agree": 1, "disagree": 0}}, "r²SCAN+rVV10 against rev-vdW-DF2": {"on_each_member's_sign": {"agree": 2, "disagree": 0}, "on_each_pair's_order": {"agree": 1, "disagree": 0}, "mean_difference": 0.005, "mean_absolute_difference_as_percent_of_the_mean_size": 21.0, "mean_absolute_difference_in_changes_between_members_as_percent_of_their_mean_size": 29.4}, "optB88-vdW against rev-vdW-DF2": {"on_each_member's_sign": {"agree": 2, "disagree": 0}, "on_each_pair's_order": {"agree": 1, "disagree": 0}, "mean_difference": 0.005, "mean_absolute_difference_as_percent_of_the_mean_size": 4.2, "mean_absolute_difference_in_changes_between_members_as_percent_of_their_mean_size": 5.9}, "RPBE against rev-vdW-DF2": {"on_each_member's_sign": {"agree": 2, "disagree": 0}, "on_each_pair's_order": {"agree": 1, "disagree": 0}, "mean_difference": 0.425, "mean_absolute_difference_as_percent_of_the_mean_size": 50.9, "mean_absolute_difference_in_changes_between_members_as_percent_of_their_mean_size": 24.4}}}, {"quantity": "the barrier, as the rise from the reactants to the highest of them, the top and the products, in eV", "methods_and_checks": ["Plane-wave PAW DFT. rev-vdW-DF2 made the structures and vibrations, from starts that learned potentials proposed, and r²SCAN+rVV10, optB88-vdW and RPBE are single points on those structures. optB88-vdW is close kin to rev-vdW-DF2, so their agreement shows little, and RPBE has no dispersion, so it binds large fragments too weakly. A star marks what is adsorbed. Each fragment is alone in its cell on a clean face, where a film that grows is crowded and rough. Energies are electronic, with no zero-point energy unless they say so. Against 15 barriers of small molecules on Ru, Rh, Ir and NiAl, derived from measurements (three are those of functionals that match molecular beams, one of them RPBE), the mean absolute error was 0.41 eV (46% of the mean size) in rev-vdW-DF2, 0.50 (55%) in r²SCAN+rVV10, 0.35 (39%) in optB88-vdW and 0.16 (18%) in RPBE. On average rev-vdW-DF2 put the 7 from the gas 0.56 eV (77%) too low, the 5 splittings on the surface 0.29 eV (31%) too low and the 3 recombinations 0.28 eV (22%) too high. In rev-vdW-DF2, 29 differences between them of over 0.2 eV (0.87 on average) were 58% off, and 86% had the right sign. So rev-vdW-DF2 missed our pass mark (0.2 eV and 25%, with differences under 50% off and 85% right in sign). RPBE met it. Trends between faces are barely tested. No measured case had a halogen, a precursor or a large ligand, or was on Mo or a silicide. In all 26 whole reactions that were checked against tabulated enthalpies (of metal halides, carbonyls and RuO₄), all four methods put the way from the gaseous precursor to the film too far uphill, by a mean 1.6 to 1.9 eV a molecule (47% to 57% of the mean size). Their spread doesn't show this error, and how it's shared among the steps is unknown."], "members": [{"member": "Pt(111)", "rev-vdW-DF2": 0.55, "r²SCAN+rVV10": 0.45, "optB88-vdW": 0.57, "RPBE": 0.86}, {"member": "PtSi(011)", "rev-vdW-DF2": 1.55, "r²SCAN+rVV10": 1.87, "optB88-vdW": 1.48, "RPBE": 2.0}], "agreement": {"margin": 0.05, "all methods but RPBE": {"on_each_member's_sign": {"agree": 2, "disagree": 0}, "on_each_pair's_order": {"agree": 1, "disagree": 0}}, "all methods": {"on_each_member's_sign": {"agree": 2, "disagree": 0}, "on_each_pair's_order": {"agree": 1, "disagree": 0}}, "r²SCAN+rVV10 against rev-vdW-DF2": {"on_each_member's_sign": {"agree": 2, "disagree": 0}, "on_each_pair's_order": {"agree": 1, "disagree": 0}, "mean_difference": 0.11, "mean_absolute_difference_as_percent_of_the_mean_size": 20.0, "mean_absolute_difference_in_changes_between_members_as_percent_of_their_mean_size": 42.0}, "optB88-vdW against rev-vdW-DF2": {"on_each_member's_sign": {"agree": 2, "disagree": 0}, "on_each_pair's_order": {"agree": 1, "disagree": 0}, "mean_difference": -0.025, "mean_absolute_difference_as_percent_of_the_mean_size": 4.3, "mean_absolute_difference_in_changes_between_members_as_percent_of_their_mean_size": 9.0}, "RPBE against rev-vdW-DF2": {"on_each_member's_sign": {"agree": 2, "disagree": 0}, "on_each_pair's_order": {"agree": 1, "disagree": 0}, "mean_difference": 0.38, "mean_absolute_difference_as_percent_of_the_mean_size": 36.2, "mean_absolute_difference_in_changes_between_members_as_percent_of_their_mean_size": 14.0}}}]}